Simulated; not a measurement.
{"formula": "Ba4Nd2Cu2O9", "space_group": "P-4n2", "property": "refractive index and optical absorption", "method": {"name": "r²SCAN by independent particles, moved to HSE06's gap, without excitons, local fields, phonons or spin–orbit coupling", "program": "our DFT code", "known_error": "We have no test on magnets or with 4f electrons held in the core, and in our tests on 54 other crystals with direct gaps over 1.2 eV, it missed the refractive index measured below the gap by 3% on average."}, "notes": ["The onsets share the error of HSE06's gap. In our tests on nine magnetic oxides of copper, HSE06's gap was always wider than the measured one, by 1.4 eV on average.", "The remaining notes are on the crystal's structure and ground state.", "Nd is calculated as trivalent, with its 4f electrons held in the core, so their moment and levels are left out. Its PAW file is pslibrary's, regenerated with an added f projector that was set by agreement with VASP.", "r²SCAN can choose the wrong magnetic order, or give one to a crystal that really has none."], "caution": "Some of these results are doubtful; see the notes after them.", "values": {"refractive_index_at_long_wavelengths": 2.05, "electronic_permittivity": 4.19, "refractive_index_at_589_nm": 2.12, "refractive_index_at_589_nm_by_polarisation": {"across c": 2.0, "along c": 2.35}, "birefringence_at_long_wavelengths": 0.238, "birefringence_at_589_nm": 0.349, "abbe_number": 16, "onset_of_direct_absorption_at_1_per_μm_eV": 3.61, "onset_above_band_gap_eV": 0.0, "onset_of_direct_absorption_at_10_per_μm_eV": 3.63, "direct_absorption_at_589_nm_per_μm": 0, "efficiency_of_an_ideal_solar_cell_0.5_μm_thick_by_direct_absorption_percent": 0.8}, "structure": {"cell": {"a": 11.981, "c": 3.869}, "sites": [["Ba", "8i", 0.1126, 0.1706, 0.7572], ["Nd", "4f", 0.3892, 0.1108, 0.25], ["Cu", "4f", 0.1012, 0.3988, 0.25], ["O", "2a", 0, 0, 0], ["O", "4f", 0.2539, 0.2461, 0.25], ["O", "4g", 0.4065, 0.9065, 0.25], ["O", "8i", 0.0231, 0.7107, 0.2505]], "relaxed_in": "r²SCAN", "starting_structure": "a measured one from the Crystallography Open Database"}, "ground_state": {"method": "r²SCAN", "program": "our DFT code", "energy_above_hull_meV_per_atom": 0, "magnetic_order_without_4f_moments": "antiferromagnetic"}, "notes_on_the_results": {"notes": ["Every transition is moved up by 2.27 eV, which makes the least direct gap 3.61 eV, as in HSE06. That is also its band gap.", "The transition across r²SCAN's least direct gap is weak: its Kane energy 2|p|²/m is 0.93 eV, as a mean over polarisations (0.00 across c and 2.8 along c). Several states lie at each end, and the Kane energy is summed over those at one end. The first transition at that point whose mean Kane energy is 1 eV or more lies 2.92 eV higher. But absorption is strong just above that gap, so the transition across the least direct gap doesn't describe the edge.", "Some polarisation reaches 1 per μm at 3.61 eV, and at 4.36 eV all of them do, a spread of 0.74 eV. By axis, it is first reached at 4.36 eV across c and 3.61 eV along c.", "Up to 11 eV, the mean ε₂, smoothed by 0.1 eV, has 5 peaks, of which the lowest in energy and the most prominent are 6.3 at 3.7 eV, 0.84 at 5.8 eV, 3.5 at 6.5 eV and 5.3 at 10.1 eV.", "The shift exceeds the gap that it corrects, so the strength of the absorption near the edge is uncertain. Where that absorption is strong, the index is uncertain too, even at long wavelengths. In a magnet one shift for all transitions is crude, and those within an ion's own shell, which colour many such crystals, are missing. The 4f electrons of Nd are held in the core, so every transition from or to them is missing, and the real crystal can absorb light below these onsets.", "The remaining notes are on the crystal's structure and ground state.", "Without a U, the gap in r²SCAN of a compound with moments on an open d shell can be several times too narrow."]}, "run_times": {"this_property": ["Our DFT code, HSE06 single point with band energies (68 atoms, 3 k-points, bands at 4 k-points, spin-polarised): 17 min on 32 vCPUs (AMD EPYC).", "Our DFT code, r²SCAN single point with independent-particle optics (68 atoms, 45 k-points, 653 bands, k·p interpolation between the k-points, spin-polarised): 8.7 min on 16 vCPUs (AMD EPYC).", "Our DFT code, r²SCAN single point with independent-particle optics (68 atoms, 45 k-points, 1 k-point for the optics, 209 empty bands, spin-polarised): 4.5 min on 16 vCPUs (AMD EPYC).", "Together these used 12 vCPU-hours."]}}